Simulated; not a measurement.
{"formula": "Ti2Nb3Zn2", "space_group": "C2/m", "property": "Bader charges", "method": {"name": "r²SCAN, with Bader's analysis of the density", "program": "our DFT code", "known_error": "In our tests on over 100 crystals, our DFT code's and VASP's mean charges of an element differed by 0.01 e in the median, and by about 0.3 e at most, in perchlorates, where our DFT code's match a calculation with all the electrons."}, "notes": ["Sites are numbered by element in the order of the structure's list, and are given only where an element's atoms differ by 0.05 e or more.", "A Bader charge is not an oxidation state: in a salt it's usually smaller, and in an alloy it also counts how the atoms share the space.", "Our own script averages the atoms' charges, and gives any maximum of the density on a bond between two like atoms of a non-metal or metalloid to those atoms.", "Electrons between the atoms, as in an electride, count as an atom's unless the density has a maximum there.", "The remaining notes are on the crystal's structure and ground state.", "r²SCAN can give a metal moments that are too large, or that the real one lacks, and can choose the wrong order."], "caution": "The crystal's structure or ground state is in some doubt; see the notes after the results.", "values": {"mean_charges_e": {"Ti": 0.94, "Nb": -0.14, "Zn": -0.73}, "charges_of_unlike_sites_e": {"Nb1": -0.07, "Nb2": -0.17}, "mean_basin_volumes_Å3": {"Ti": 12.6, "Nb": 18.8, "Zn": 17.5}}, "structure": {"cell": {"a": 18.488, "b": 4.462, "c": 2.828, "beta": 89.37}, "sites": [["Ti", "4i", 0.1539, 0, 0.5559], ["Nb", "2a", 0, 0, 0], ["Nb", "4i", 0.4257, 0, 0.7], ["Zn", "4i", 0.2871, 0, 0.0259]], "relaxed_in": "r²SCAN", "starting_structure": "a calculated one from the Alexandria database"}, "ground_state": {"method": "r²SCAN", "program": "our DFT code", "energy_above_hull_meV_per_atom": 70, "magnetic_order": "ferromagnetic", "kind_of_order_is_decided_in_this_method": false}, "notes_on_the_results": {"notes": ["The remaining notes are on the crystal's structure and ground state.", "The magnetic order is undecided, since the lowest states are too close to rank with confidence."]}, "run_times": {"this_property": ["Our DFT code, r²SCAN single point with Bader charges (7 atoms, 768 k-points, spin-polarised): 54 s on 16 vCPUs (AMD EPYC)."]}}